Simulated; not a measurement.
{"formula": "Ca3CoScO6", "space_group": "R-3c", "property": "phonon spectrum", "method": {"name": "harmonic phonons by finite displacements in r²SCAN+U", "program": "The DFT code for the forces and phonopy 4.13 for the interpolation, with our own scripts for the force constants and sums", "known_error": "In our tests of r²SCAN on insulators without moments, the highest optical frequency at Γ, without any longitudinal shift, was typically 1.3% from the measured one (91 crystals) and the entropy at 298 K 1.2% (62), with nine in ten within about 6 and 4%, but one soft polar mode was 30% too low."}, "notes": ["The force constants are from frozen waves at 4 distinct wavevectors, on a superlattice that is at least 12 Å across.", "The LO–TO splitting is from Born charges and ε∞ found by perturbation theory with r²SCAN+U.", "The optical frequencies at Γ are without the shift of the longitudinal modes.", "The sums over the modes are given whether or not the crystal survives to each temperature, and leave out anharmonicity and thermal expansion.", "An instability between the calculated wavevectors could be missed, as could a weak one to a uniform strain.", "The Debye temperature is that of a Debye spectrum with the same mean frequency, and can lie far from the usual one, which rests on the sound waves.", "The dispersion's lines are in the reciprocal axes of the conventional cell, and run from Γ up to the wave that doubles the primitive cell. A point with * is interpolated, which is least sure for the lowest branches, and can make a real mode imaginary. At ζ = 0 the longitudinal modes have their shift for that direction.", "Wavevectors q are in the reciprocal axes of the conventional cell.", "The remaining notes are on the crystal's structure and ground state.", "In a compound of low-spin Fe, Co or Ni without moments, the gap in r²SCAN+U can be too wide as well as too narrow."], "values": {"has_imaginary_modes": false, "highest_frequency_cm-1": 674, "optical_frequencies_at_gamma_cm-1": [164, 164, 179, 185, 185, 192, 192, 194, 194, 196, 196, 202, 205, 229, 229, 233, 233, 234, 241, 248, 259, 259, 262, 287, 287, 303, 307, 307, 318, 318, 324, 332, 372, 390, 390, 393, 393, 400, 400, 416, 416, 422, 422, 446, 446, 457, 474, 474, 489, 522, 534, 534, 535, 535, 541, 545, 573, 573, 580, 580, 597, 615, 646], "highest_longitudinal_frequency_at_gamma_cm-1": 674, "frequencies_at_zone_boundary_cm-1": {"q = (1/2, 0, 1/2)": [102, 102, 123, 123, 172, 172, 182, 182, 199, 199, 201, 201, 208, 208, 210, 210, 218, 218, 224, 224, 226, 226, 258, 258, 265, 265, 279, 279, 285, 285, 303, 303, 345, 345, 368, 368, 391, 391, 396, 396, 404, 404, 416, 416, 434, 434, 443, 443, 461, 461, 487, 487, 518, 518, 546, 546, 556, 556, 562, 562, 569, 569, 633, 633, 644, 644], "q = (0, 1/2, 1)": [115, 136, 150, 157, 159, 162, 163, 167, 185, 187, 195, 204, 204, 206, 207, 211, 215, 228, 236, 242, 242, 244, 252, 255, 271, 275, 281, 292, 293, 302, 303, 305, 311, 320, 331, 375, 377, 385, 392, 400, 406, 408, 408, 412, 426, 427, 437, 458, 459, 463, 470, 497, 514, 526, 532, 534, 556, 565, 570, 580, 581, 598, 612, 620, 651, 656], "q = (0, 0, 3/2)": [146, 146, 174, 174, 174, 174, 188, 188, 188, 188, 194, 194, 199, 199, 208, 208, 208, 208, 237, 237, 237, 237, 256, 256, 262, 262, 262, 262, 272, 272, 331, 331, 333, 333, 333, 333, 386, 386, 407, 407, 407, 407, 416, 416, 416, 416, 455, 455, 455, 455, 473, 473, 516, 516, 516, 516, 554, 554, 602, 602, 617, 617, 617, 617, 634, 634]}, "dispersion_cm-1": {"(ζ, 0, 0)": {"ζ = 0": [0, 0, 0, 164, 164, 179, 185, 185, 192, 192, 194, 194, 196, 197, 202, 205, 229, 229, 233, 234, 241, 248, 251, 259, 262, 287, 287, 303, 307, 307, 318, 318, 324, 332, 345, 372, 390, 391, 393, 393, 400, 400, 416, 417, 422, 422, 446, 446, 457, 474, 483, 489, 522, 534, 535, 535, 541, 545, 557, 573, 573, 580, 597, 615, 646, 674], "ζ = 3/4*": [122, 129, 141, 141, 167, 172, 176, 176, 180, 187, 189, 196, 202, 204, 211, 216, 222, 224, 230, 235, 241, 247, 251, 260, 266, 271, 273, 286, 291, 302, 306, 311, 314, 322, 342, 379, 381, 382, 394, 398, 402, 409, 409, 412, 430, 431, 439, 445, 461, 464, 466, 506, 509, 521, 530, 532, 545, 567, 570, 577, 589, 607, 611, 629, 647, 650], "ζ = 3/2": [115, 136, 150, 157, 159, 162, 163, 167, 185, 187, 195, 204, 204, 206, 207, 211, 215, 228, 236, 242, 242, 244, 252, 255, 271, 275, 281, 292, 293, 302, 303, 305, 311, 320, 331, 375, 377, 385, 392, 400, 406, 408, 408, 412, 426, 427, 437, 458, 459, 463, 470, 497, 514, 526, 532, 534, 556, 565, 570, 580, 581, 598, 612, 620, 651, 656]}, "(ζ, ζ, 0)": {"ζ = 0": [0, 0, 0, 164, 164, 179, 185, 185, 192, 192, 194, 194, 196, 197, 202, 205, 229, 229, 233, 234, 241, 248, 251, 259, 262, 287, 287, 303, 307, 307, 318, 318, 324, 332, 345, 372, 390, 391, 393, 393, 400, 400, 416, 417, 422, 422, 446, 446, 457, 474, 483, 489, 522, 534, 535, 535, 541, 545, 557, 573, 573, 580, 597, 615, 646, 674], "ζ = 1/3*": [90, 105, 150, 157, 163, 167, 171, 178, 185, 189, 190, 196, 201, 201, 211, 213, 214, 225, 225, 241, 243, 250, 252, 266, 275, 275, 281, 292, 297, 303, 305, 311, 320, 321, 324, 377, 380, 389, 394, 396, 406, 406, 411, 412, 421, 433, 434, 453, 463, 466, 468, 499, 515, 528, 531, 537, 553, 559, 562, 576, 585, 595, 605, 618, 649, 662], "ζ = 1/2": [115, 136, 150, 157, 159, 162, 163, 167, 185, 187, 195, 204, 204, 206, 207, 211, 215, 228, 236, 242, 242, 244, 252, 255, 271, 275, 281, 292, 293, 302, 303, 305, 311, 320, 331, 375, 377, 385, 392, 400, 406, 408, 408, 412, 426, 427, 437, 458, 459, 463, 470, 497, 514, 526, 532, 534, 556, 565, 570, 580, 581, 598, 612, 620, 651, 656]}, "(0, 0, ζ)": {"ζ = 0": [0, 0, 0, 164, 164, 179, 185, 185, 192, 192, 194, 194, 196, 196, 205, 216, 229, 229, 233, 233, 234, 241, 248, 259, 259, 262, 287, 287, 303, 307, 307, 318, 318, 324, 332, 390, 390, 393, 393, 400, 400, 416, 416, 422, 422, 429, 446, 446, 474, 474, 489, 516, 534, 534, 535, 535, 541, 545, 573, 573, 580, 580, 597, 615, 646, 661], "ζ = 3/4*": [104, 104, 155, 159, 160, 160, 175, 175, 177, 189, 189, 195, 198, 206, 214, 214, 226, 229, 229, 229, 240, 240, 247, 247, 270, 273, 273, 277, 277, 279, 294, 333, 333, 350, 363, 374, 374, 396, 399, 399, 405, 405, 413, 413, 427, 427, 445, 445, 459, 459, 462, 518, 518, 518, 537, 537, 542, 562, 567, 567, 570, 621, 624, 624, 645, 646], "ζ = 3/2": [146, 146, 174, 174, 174, 174, 188, 188, 188, 188, 194, 194, 199, 199, 208, 208, 208, 208, 237, 237, 237, 237, 256, 256, 262, 262, 262, 262, 272, 272, 331, 331, 333, 333, 333, 333, 386, 386, 407, 407, 407, 407, 416, 416, 416, 416, 455, 455, 455, 455, 473, 473, 516, 516, 516, 516, 554, 554, 602, 602, 617, 617, 617, 617, 634, 634]}}, "density_of_states": {"bin_width_cm-1": 40, "percent_of_modes": [0, 1, 2, 4, 12, 13, 10, 7, 4, 7, 10, 7, 3, 7, 6, 4, 3]}, "mean_frequency_cm-1": 353, "mean_frequency_by_element_cm-1": {"Ca": 226, "Co": 346, "Sc": 317, "O": 423}, "debye_temperature_of_the_mean_frequency_K": 676, "widest_gap_cm-1": 0, "zero_point_energy_meV_per_atom": 65.6, "vibrational_free_energy_meV_per_atom": {"50 K": 66, "100 K": 65, "200 K": 58, "298 K": 44, "600 K": -37, "1000 K": -199}, "vibrational_entropy_J_per_K_mol_atoms": {"50 K": 0.4, "100 K": 3.0, "200 K": 10.5, "298 K": 17.4, "600 K": 32.6, "1000 K": 44.8}, "isochoric_heat_capacity_J_per_K_mol_atoms": {"50 K": 1.4, "100 K": 6.7, "200 K": 15.2, "298 K": 19.4, "600 K": 23.3, "1000 K": 24.3}, "isochoric_specific_heat_at_298_K_J_per_g_K": 0.665, "mean_on_site_force_constant_N_per_m": {"Ca": 132, "Co": 500, "Sc": 310, "O": 187}, "rms_displacement_along_one_axis_at_298_K_Å": {"Ca": 0.072, "Co": 0.053, "Sc": 0.06, "O": 0.075}, "rms_displacement_along_one_axis_at_0_K_Å": {"Ca": 0.045, "Co": 0.033, "Sc": 0.038, "O": 0.054}, "rms_displacement_by_axis_at_298_K_Å": {"Ca": {"c": 0.071, "perpendicular to c": 0.072}, "Co": {"c": 0.049, "perpendicular to c": 0.054}, "Sc": {"c": 0.055, "perpendicular to c": 0.062}, "O": {"c": 0.068, "perpendicular to c": 0.078}}}, "structure": {"cell": {"a": 9.146, "c": 10.512}, "sites": [["Ca", "18e", 0.3683, 0, 0.25], ["Co", "6b", 0, 0, 0], ["Sc", "6a", 0, 0, 0.25], ["O", "36f", 0.0233, 0.178, 0.3881]], "relaxed_in": "r²SCAN+U (U = 2.3 eV on Co)", "starting_structure": "a calculated one from the Materials Project"}, "ground_state": {"method": "r²SCAN+U", "program": "dft", "energy_above_hull_meV_per_atom": 0, "magnetic_order": "none"}, "notes_on_the_results": {"notes": ["The zone's boundary is listed only where a wave doubles the cell. The softest mode there has 36% of its kinetic energy on Ca, 32% on O, 17% on Sc and 16% on Co, and moves the atoms mostly perpendicular to c.", "The spectrum has no gap wider than 6 cm⁻¹."]}, "run_times": {"this_property": ["r²SCAN+U single point (22 atoms, 128 k-points): 32 s on 4 vCPUs (AMD EPYC).", "r²SCAN+U single point, 56 runs: from 22 s (22 atoms, 128 k-points) to 73 s (44 atoms, 64 k-points) on 16 vCPUs (AMD EPYC), summing to 47 min.", "r²SCAN+U DFPT permittivity and Born charges with their ground state (22 atoms, 54 k-points): 81 s on 16 vCPUs (AMD EPYC).", "phonopy, phonon spectrum and thermal properties from given force constants (22 atoms): 5 s on 4 vCPUs (AMD EPYC).", "phonopy, phonon density of states from given force constants (22 atoms): 3 s on 4 vCPUs (AMD EPYC).", "phonopy, phonon dispersion from given force constants (22 atoms): 2 s on 4 vCPUs (AMD EPYC).", "Together these used 13 vCPU-hours."]}}